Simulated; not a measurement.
{"formula": "AgAuAl2Te4", "space_group": "I-4", "property": "electric field gradients and quadrupole couplings", "method": {"name": "r²SCAN+rVV10", "program": "dft", "known_error": "These runs use's own PAW data, which differ from the ground state's."}, "notes": ["The gradients are for atoms at rest. Vzz is the tensor's principal value of largest size. A coupling is the size of eQVzz/h, for the isotope's tabulated quadrupole moment Q (Stone, IAEA, INDC(NDS)-0833, 2021). A site's number counts its element's sites in the structure's order.", "Spin–orbit coupling is left out, which can move the gradients at and beside Au and Te. In our tests it moved some heavy elements' by next to nothing, and Bi's in Bi₂Se₃ by over half.", "The remaining notes are on the crystal's structure and ground state.", "r²SCAN+rVV10 puts Cu's and Ag's filled d levels too high, so such a compound's gap is typically 0.6 to 1.1 eV too narrow, and can close.", "With spin–orbit coupling a gap in r²SCAN+rVV10 is usually too narrow, so it needn't be nearer the real one than the gap without."], "values": {"sites": {"Ag": {"Vzz_1e21_V_per_m2": 2.09, "asymmetry": 0.0}, "Au": {"Vzz_1e21_V_per_m2": 4.44, "asymmetry": 0.0, "Vzz_axis": "along c", "isotope": "197Au", "quadrupole_coupling_size_MHz": 58.8, "highest_NQR_line_MHz": 29.4}, "Al1": {"Vzz_1e21_V_per_m2": -0.182, "asymmetry": 0.0, "isotope": "27Al", "quadrupole_coupling_size_MHz": 0.646, "highest_NQR_line_MHz": 0.194}, "Al2": {"Vzz_1e21_V_per_m2": -0.056, "asymmetry": 0.0, "isotope": "27Al", "quadrupole_coupling_size_MHz": 0.199, "highest_NQR_line_MHz": 0.06}, "Te": {"Vzz_1e21_V_per_m2": -17.8, "asymmetry": 0.6}}}, "structure": {"cell": {"a": 6.285, "c": 12.105}, "sites": [["Ag", "2a", 0, 0, 0], ["Au", "2c", 0, 0.5, 0.25], ["Al", "2b", 0, 0, 0.5], ["Al", "2d", 0, 0.5, 0.75], ["Te", "8g", 0.2333, 0.2481, 0.6259]], "relaxed_in": "r²SCAN+rVV10", "starting_structure": "a calculated one from the Open Quantum Materials Database"}, "ground_state": {"method": "r²SCAN+rVV10", "program": "dft", "energy_above_hull_meV_per_atom": 26, "magnetic_order": "none"}, "notes_on_the_results": {"notes": ["By Löwdin's projections in the DFT code, Au's d orbitals hold 9.83 electrons, and dxy + dx²−y² − (dxz + dyz)/2 − dz² is 0.00, with z along the axis of Vzz. These counts move charge from anions to cations, so they compare only between sites with like neighbours, and to about 0.03 electron. A positive imbalance makes Vzz more positive, but uneven p orbitals, which aren't counted, often outweigh it.", "The gradient at Au is less sure than the known error says. Those of linear gold(I) were 11 to 38% too small, and those of square-planar gold(III) up to 1.9 mm/s off, most of all where the measured one is near zero."]}, "run_times": {"this_property": ["r²SCAN+rVV10 single point with electric field gradients (8 atoms, 144 k-points): 24 s on 4 vCPUs (Intel Xeon).", "r²SCAN+rVV10 single point (8 atoms, 144 k-points): 30 s on 4 vCPUs (AMD EPYC).", "Together these used 3.6 vCPU-minutes."]}}